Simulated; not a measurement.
{"material": "amorphous Al₈₀Mg₂₀ oxynitride with 9% N", "nominal_atomic_percent": {"Al": 34.19, "Mg": 8.55, "N": 5.15, "O": 52.11}, "how_its_cells_were_made": "The learned potential PET-MAD-S 1.6 cooled 6 melts of about 98 atoms (starting temperature 3100 to 3500 K) at 68 to 77 K/ps, with its pressure corrected to DFT's, to 45% of their starting temperature, and then to 300 K in a few ps. VASP, in r²SCAN+rVV10 without spin, then relaxed each glass's atoms and volume at 0 K. Springs kept the hot anions from pairing. So fast a quench leaves more disorder than a real glass has, and the composition may really crystallise or unmix.", "cell": "Number 2 of 6. One cell's values scatter about the glass's.", "atoms_in_the_cell": {"Al": 35, "Mg": 9, "N": 5, "O": 54}, "structure": {"method": "A learned potential's quench, last relaxed in r²SCAN+rVV10 by our DFT code.", "cubic_cell_side_angstrom": 10.567, "positions_angstrom": {"Al": [[4.25, 7.53, 3.39], [7.64, 3.74, 4.0], [10.32, 5.7, 0.53], [7.16, 1.44, 9.96], [8.54, 10.26, 1.99], [7.43, 6.22, 8.05], [1.82, 2.45, 0.89], [9.25, 3.59, 8.92], [2.97, 7.01, 5.83], [8.1, 7.76, 10.47], [3.36, 4.87, 4.43], [3.1, 9.31, 0.06], [5.9, 9.42, 0.77], [6.12, 6.31, 5.04], [9.04, 5.9, 5.68], [1.75, 1.07, 8.78], [9.69, 8.47, 4.27], [6.16, 4.48, 9.68], [3.11, 3.79, 9.23], [1.01, 10.27, 2.46], [4.58, 7.42, 8.46], [9.57, 0.42, 8.42], [4.91, 6.9, 0.65], [2.15, 6.78, 9.14], [0.15, 8.8, 0.04], [6.53, 10.13, 8.21], [5.59, 1.38, 4.87], [6.32, 9.58, 3.9], [4.28, 0.89, 2.12], [6.96, 2.53, 1.84], [1.76, 2.3, 3.59], [4.74, 2.32, 7.77], [3.1, 10.04, 4.61], [8.41, 10.42, 5.68], [9.95, 2.86, 5.88]], "Mg": [[10.3, 4.31, 3.15], [7.43, 5.42, 1.87], [4.2, 4.07, 1.88], [1.35, 7.01, 3.32], [9.78, 8.18, 7.65], [9.68, 2.34, 1.15], [3.35, 9.47, 7.55], [0.97, 5.02, 7.01], [0.72, 0.23, 5.84]], "N": [[2.92, 8.19, 4.42], [2.91, 7.46, 7.55], [3.6, 7.51, 10.09], [4.64, 0.13, 3.78], [8.4, 3.69, 2.35]], "O": [[1.6, 0.47, 4.01], [6.66, 5.22, 3.8], [7.77, 4.61, 8.69], [4.82, 3.81, 8.76], [5.19, 2.34, 1.84], [3.75, 5.84, 2.96], [0.94, 1.68, 10.2], [6.78, 9.81, 2.19], [8.64, 6.29, 0.65], [8.37, 9.6, 3.91], [9.38, 1.28, 5.55], [4.93, 2.38, 6.08], [8.76, 1.83, 9.17], [4.47, 5.88, 5.51], [5.79, 6.18, 8.68], [0.72, 3.12, 4.8], [6.77, 2.25, 3.88], [0.59, 7.08, 10.07], [10.1, 0.51, 2.05], [9.11, 8.91, 0.84], [5.59, 5.26, 0.75], [2.99, 2.25, 8.32], [2.08, 5.07, 8.66], [2.68, 10.52, 6.21], [7.9, 1.2, 1.11], [5.98, 1.26, 8.45], [6.9, 10.17, 9.97], [1.95, 5.63, 5.26], [6.78, 3.06, 10.56], [6.63, 10.53, 5.44], [0.46, 0.94, 7.61], [1.57, 9.34, 0.97], [2.97, 3.65, 0.39], [0.43, 8.75, 3.2], [4.62, 8.15, 1.85], [6.4, 7.8, 0.24], [8.86, 4.17, 5.21], [0.77, 2.94, 2.2], [5.85, 7.87, 4.24], [2.54, 1.21, 1.95], [2.63, 10.16, 9.17], [8.18, 10.25, 7.51], [3.22, 3.33, 3.66], [10.28, 9.51, 9.09], [5.28, 8.95, 7.89], [7.39, 6.34, 6.27], [10.21, 3.6, 7.44], [10.1, 4.12, 10.36], [8.24, 7.59, 8.73], [10.09, 6.35, 6.98], [0.54, 5.75, 2.08], [9.46, 6.75, 4.25], [4.41, 10.36, 0.68], [9.91, 9.2, 5.89]]}}, "density": {"method": "The volume that VASP's r²SCAN+rVV10 gave after the learned potential's quench.", "known_error": "It was 4% from the measured density (root mean square) in 45 oxide glasses and dense films.", "g_per_cm3": 2.95}, "thermal_conductivity": {"method": "Calculated by the harmonic theory of Allen and Feldman, in r²SCAN+rVV10 without spin, by our plane-wave PAW DFT code. That relaxed the cell's atoms again at its volume, to 0.003 eV/Å, and found its force constants by perturbation theory, at 500 eV and Γ. They were interpolated to 4×4×4 wavevectors, with the long-ranged forces of the Born charges. A mode's diffusivity sums its couplings to the others by the heat flux, and we gave that sum's delta function a Gaussian's standard deviation of 1.4 meV, which is four spacings of the lower half of the modes. The modes have Bose–Einstein statistics, and the structure is frozen at every temperature. Anharmonicity, the long free paths of sound waves, any electrons' heat and a film's interfaces are left out.", "known_error": "It usually reads low, and it failed its check on films. For about 55 bulk oxide glasses at room temperature, it gave a median 0.8 of the measured value, and 0.65 to 1.1 for eight in ten. About a quarter of those were measured as diffusivities, which we multiplied by our own heat capacities. For 19 oxide and nitride films the median was 0.8 too, but that range was 0.5 to 1.6, and it predicted the changes between one laboratory's films no better than assuming none. In–Zn and In–Ga–Zn oxides read 0.45 to 0.75, and no oxide of Hf or Zr could be checked. Other temperatures are nearly unchecked, and the cold values can be much lower still, as Si₃N₄'s was at 100 K.", "cautions": ["Some of these results are doubtful; see the notes after them."], "at_300_k_w_per_m_k": 1.44, "along_x_y_and_z_at_300_k_w_per_m_k": [1.42, 1.48, 1.43], "by_temperature_w_per_m_k": {"100 K": 0.581, "150 K": 0.906, "200 K": 1.15, "250 K": 1.32, "300 K": 1.44, "400 K": 1.6, "500 K": 1.7, "600 K": 1.75}, "notes_on_the_results": {"cautions": ["In this cell, some interpolated modes away from Γ are imaginary, and are left out."]}}, "dielectric_response": {"method": "Perturbation theory in r²SCAN+rVV10 by our DFT code, on a shifted 2×2×2 mesh, with the ions' part from the harmonic modes at Γ. One soft mode can dominate that part in a cell.", "known_error": "These weren't themselves checked against measurements. In 356 oxide cells both constants were a median 2% above those of a method in VASP, whose static constant erred by about 25% against measured oxides. That one was 1.6 to 1.8 times too high for five of nine films with much La or Zr, and only 0.4 to 0.6 of the four highest measured constants, those of Nb₂O₅, SrTa₂O₆, LaLuO₃ and a bismuth borate.", "electronic_dielectric_constant": 2.85, "static_dielectric_constant": 9.67, "mean_born_charges_e": {"Al": 2.63, "Mg": 2.0, "N": -2.1, "O": -1.84}}, "run_times": ["r²SCAN+rVV10 relaxation, perturbation theory with a field and Allen–Feldman sums in our DFT code (103 atoms): 394 s on 16 vCPUs (AMD EPYC)."]}